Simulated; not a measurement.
{"formula": "ZnGeAs2", "space_group": "I-42d", "property": "point defect", "of": {"defect": "interstitial Ge"}, "method": {"name": "HSE06 supercell at one k-point, with the atoms held where r²SCAN left them after a search in PBEsol, and corrected for its size", "program": "VASP 6.6.1, with our DFT code for the band gap and the permittivities, our DFT code for the step to the valence-band top, and pydefect 0.10.1 for the correction", "known_error": "This sort of defect wasn't checked systematically, but donors' levels deeper than 0.1 eV were 0.3 eV from measured ones on average, and anion vacancies' 0.5 eV. Any check of this hybrid's levels against measurement, here or in the notes, used r²SCAN's step from the supercell's highest filled level to the valence-band top. None was repeated with the hybrid's own step, which is used here. That step is calculated in our DFT code, and is taken to be the same in VASP."}, "notes": ["Charges from +4 to −2 were calculated, in a supercell of 48 atoms whose images lie 10.6 Å apart. There, at one k-point, VASP relaxed 27 defect structures with PBEsol, and then, with r²SCAN, the best at each charge that the defect held. A relaxation stops, often at its first step in the second functional, once it is predicted to gain under 4 meV more in the first or 8 meV in the second, and that gain is counted. One that runs out of steps may have up to 50 meV left. The size correction (after Kumagai and Oba) uses a static permittivity of 15.0 to 15.5 by axis.", "Only a few of its possible places were calculated, so a lower one may have been missed. Only the nearest neighbours are listed, so longer bonds may be left out."], "caution": "The crystal's structure or ground state is in some doubt; see the notes after the results.", "values": {"host_band_gap_eV": 1.03, "stable_charges": [2, 0], "transition_levels": [{"charges": "+2/0", "above_valence_band_eV": 0.72, "below_conduction_band_eV": 0.32}]}, "structure": {"cell": {"a": 5.672, "c": 11.203}, "sites": [["Zn", "4a", 0, 0, 0], ["Ge", "4b", 0, 0, 0.5], ["As", "8d", 0.2509, 0.25, 0.125]], "relaxed_in": "r²SCAN", "starting_structure": "a measured one from the Crystallography Open Database"}, "ground_state": {"method": "r²SCAN", "program": "our DFT code", "energy_above_hull_meV_per_atom": 0, "magnetic_order": "none"}, "notes_on_the_results": {"notes": ["VASP then ran HSE06 on five of the defect's structures and on the perfect cell, with the atoms held. Those are the states that were stable in r²SCAN or might become so, and the hybrid hasn't tested any other charge. The valence-band top is the perfect cell's highest level, moved by HSE06's own step from its k-point to the true top, and the gap of 1.0 eV is HSE06's by our DFT code. The step from the perfect cell's highest filled level to the valence-band top is 0.32 eV, by two HSE06 runs in our DFT code on r²SCAN's structures: the perfect supercell at its one k-point, and the crystal's own cell on a k-mesh. Having only one k-point shifts that level, usually downwards through the exact exchange, and counting the step from it cancels that error.", "As the Fermi level rises through the gap, the defect's charge goes from +2 to 0. (+2/0) lies 0.72 eV above the valence-band top and 0.32 eV below the conduction-band bottom. It takes more than one electron at once (negative U), and there the charge +1 lies 0.19 eV higher. No negative state was found to be stable in the gap (though the crossing (0/−1) lies only 0.22 eV inside the conduction band).", "Counting from the valence-band top, the study from r²SCAN's energies, in the same gap, has (+2/0) at 0.65 eV.", "At a charge of +2, it has 2 Zn at 2.57 Å, 6 As at 2.68 to 3.10 Å and 2 Ge at 2.75 Å. At a charge of 0, it has 3 As at 2.41 to 2.89 Å, 1 Ge at 2.44 Å and 1 Zn at 2.68 Å, and one As atom has moved 1.0 Å away from it.", "The remaining notes are on the crystal's structure and ground state.", "Only estimates put some other structures of this formula higher, so one may still be lower. They rest partly on a stored DFT result in our DFT code's r²SCAN+rVV10, shifted by a fit to the scale of our DFT code's r²SCAN, and partly on a structure that a learned potential relaxed, and DFT didn't.", "At its size, the gap in r²SCAN is typically 20 to 40% too narrow, by our tests, and can be under half the real one."]}, "run_times": {"this_property": ["Our DFT code, r²SCAN single point (8 atoms, 75 k-points): 9 s on 4 vCPUs (AMD EPYC).", "Our DFT code, HSE06 single point with band energies (8 atoms, 75 k-points, bands at 2 k-points): 41 s on 16 vCPUs (AMD EPYC).", "Our DFT code, r²SCAN single point with band energies (8 atoms, 5×5×5 k-mesh, bands at 4 k-points): 22 s on 4 vCPUs (AMD EPYC).", "Our DFT code, r²SCAN DFPT Γ-point phonons, permittivity and Born charges with their ground state (8 atoms, 200 k-points, 4,320-point k-mesh for the field's response in a reduced basis): 29 min on 32 vCPUs (Intel Xeon).", "pydefect, finite-size charge corrections, 29 runs: 2 to 3 s each on 4 vCPUs (AMD EPYC), summing to 64 s.", "Its runs, timed or not, include those on the perfect crystal, and the semilocal search for the defect's structures."]}}